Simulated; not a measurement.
{"formula": "Rb2NaTiCl6", "space_group": "Immm", "property": "magnetic ordering temperature, exchange couplings and magnons", "method": {"name": "r²SCAN+U+rVV10 (U = 1.4 eV on Ti) fit to collinear orders' energies, with a classical Monte Carlo", "program": "The DFT code and UppASD 6.0.2", "known_error": "On oxides and fluorides with a U it was mostly too low, and came within a quarter of the measured ordering temperature for 7 of 9 in our first test but only 1 of 11 in a second, where it gave 0.1 to 2 times the measured one, and it was far too high for a ferromagnetic iodide."}, "notes": ["These values belong to the calculated collinear order, which may well not be the real one, and another order would have others.", "The couplings are from the energies of collinear orders, with the relaxed crystal held. 12 runs were made, in cells of up to 40 atoms. The k-meshes have 12 to 24 points.", "The model leaves out anisotropy, which can hold a collinear order against a small gain.", "The Curie–Weiss temperature is much rougher than an ordering temperature, and can have the wrong sign where couplings compete.", "A coupling's neighbours are the number of such pairs that an atom of its first site has, on average.", "With the same couplings, quantum spins S would have mean-field and Curie–Weiss temperatures (S + 1)/S times as large as these classical ones.", "With a U the couplings and magnons may still be too strong. Classical spins order too low, which can hide that in the temperature.", "The remaining notes are on the crystal's structure and ground state.", "In our tests on five chlorides and bromides, the gap in r²SCAN with a U was up to 1.5 eV too narrow.", "r²SCAN+U+rVV10 can choose the wrong magnetic order, or give one to a crystal that really has none.", "A U can give moments to a compound with one d electron that really has none, as it does the metal SrVO₃, and VO₂, whose ions really pair.", "With a U, an order of the d orbitals can distort a crystal far more than it really does."], "caution": "Some of these results are doubtful; see the notes after them.", "structure": {"cell": {"a": 7.154, "b": 7.223, "c": 10.224}, "sites": [["Rb", "4i", 0, 0, 0.2508], ["Na", "2b", 0, 0.5, 0.5], ["Ti", "2d", 0.5, 0, 0.5], ["Cl", "4j", 0.5, 0, 0.2611], ["Cl", "8n", 0.2371, 0.2618, 0]], "relaxed_in": "r²SCAN+U+rVV10 (U = 1.4 eV on Ti)", "starting_structure": "a calculated one from the Alexandria database"}, "values": {"curie_temperature_K": null, "mean_field_temperature_K": null, "curie_weiss_temperature_K": -0.5, "model_keeps_the_order": false, "magnon_bandwidth_meV": null, "mean_spins_with_what_they_induce_μB": {"Ti": 1.0}, "chief_couplings": [{"pair": "Ti–Ti", "distance_Å": 7.15, "neighbours": 2, "J_meV": -0.02}, {"pair": "Ti–Ti", "distance_Å": 7.21, "neighbours": 10, "J_meV": -0.01}]}, "ground_state": {"method": "r²SCAN+U+rVV10", "program": "dft", "energy_above_hull_meV_per_atom": 0, "magnetic_order": "ferromagnetic", "kind_of_order_is_decided_in_this_method": false}, "notes_on_the_results": {"notes": ["They are fitted to E = −Σ J e·e over pairs of unit vectors, so a positive J favours parallel spins. There are 3 couplings, out to 7.2 Å, which take in those of longer bonds. The fit misses the energies by 0.00 meV per spin, where those energies span 0.10 meV per spin. One of the orders lies 0.10 meV per spin below the calculated order.", "All of one atom's couplings add up to: Ti −0.13 meV.", "Cooled in UppASD, the model ends in a spiral or canted state, 0.09 meV per spin below this order. In that state the Ti–Ti pairs at 7.15 Å that are parallel in this order have a mean cosine of −1.00, and the Ti–Ti pairs at 7.21 Å that are parallel in this order have a mean cosine of −0.20.", "In a classical Monte Carlo (UppASD) the cooled state orders at 0.08 K, against 0.23 K in mean field. Since that state isn't the collinear order that was calculated, neither of its temperatures is given as a value. In one direction its order has next to no stiffness, since its layers or chains are hardly coupled or since couplings cancel, and a lone layer or chain of such spins never quite orders. So the Monte Carlo's figure is only an estimate: the temperature at which the order spreads across the finite sample that was simulated, or across one of its layers. Whether and where the real crystal orders would depend on its anisotropy and on quantum fluctuations, which are left out.", "The remaining notes are on the crystal's structure and ground state.", "The crystal's structure is within 0.1 Å of space group Fm-3m.", "The crystal's relaxation began in space group Fm-3m with 10 atoms in the primitive cell, and didn't keep that symmetry.", "The magnetic order is undecided, since the lowest states are too close to rank with confidence. The spins lie 7.2 Å or more apart and hardly couple, so they would be paramagnetic at all but the lowest temperatures.", "The gap depends on the order: in r²SCAN+U+rVV10 and on the same k-points, another state, with opposed spins and no net moment, has a gap that is 0.20 eV wider."]}, "run_times": {"this_property": ["r²SCAN+U+rVV10 single point, 10 runs (spin-polarised): from 6 s (20 atoms, 24 k-points) to 45 s (40 atoms, 12 k-points) on 16 vCPUs, summing to 3.2 min.", "r²SCAN+U+rVV10 single point, 2 runs (20 atoms, 24 k-points, spin-polarised): 56 s each on 4 vCPUs (Intel Xeon).", "UppASD, classical Heisenberg Monte Carlo temperature scan with the model's ground state (1 spin and 6 couplings per cell, supercells of some thousands of spins): 56 s on 16 vCPUs (AMD EPYC).", "Together these used 73 vCPU-minutes."]}}